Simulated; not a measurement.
{"formula": "LiDyGe", "space_group": "P-62m", "property": "optical response and colour of a metal", "method": {"name": "r²SCAN", "program": "our DFT code", "known_error": "In our tests on 21 metals, its reflectance near 633 nm missed the measured one by 4 percentage points in the median, but by 19 to 28 in copper, TiN and AuAl₂, and in an earlier test by 38 in VN."}, "notes": ["The spectrum is that of independent particles, without local fields or spin–orbit coupling. The free electrons' damping isn't calculated, but taken as 0.1 eV. The transitions between bands are smeared by 0.1 eV, and their lifetimes, which would smooth peaks and dips, are left out.", "A reflectance is a flat surface's at normal incidence, and the colour is that of its mirror reflection in daylight. They and ε are means over polarisations. The film is free-standing and has that mean ε, and the sunlight is AM1.5G. The sphere is far smaller than the wavelength, and a value for a range is a mean over photon energy.", "The 4f electrons of Dy are held in the core, so every transition from or to them is missing.", "The remaining notes are on the crystal's structure and ground state.", "Dy is calculated as trivalent, with its 4f electrons held in the core, so their moment and levels are left out. Its PAW file is pslibrary's, regenerated with an added f projector that was set by agreement with VASP."], "caution": "Some of these results are doubtful; see the notes after them.", "structure": {"cell": {"a": 7.053, "c": 4.228}, "sites": [["Li", "3f", 0.2329, 0, 0], ["Dy", "3g", 0.5775, 0, 0.5], ["Ge", "1b", 0, 0, 0.5], ["Ge", "2c", "1/3", "2/3", 0]], "relaxed_in": "r²SCAN", "starting_structure": "a calculated one from the Materials Project"}, "values": {"unscreened_plasma_energy_of_free_electrons_eV": null, "polarisation_of_plasmon_and_onset": "none, as they are those of the mean ε", "lowest_plasmon_eV": null, "interband_onset_eV": null, "reflectance_percent": {"450 nm": 53, "550 nm": 49, "633 nm": 50, "650 nm": 50}, "permittivity_at_633_nm": {"ε1": 12, "ε2": 22}, "interband_ε2": {"0.5 eV": 14, "0.75 eV": 8.7, "1 eV": 10, "1.25 eV": 13, "1.5 eV": 16, "2 eV": 22, "3 eV": 15, "5 eV": 6.2}, "colour_CIELAB": {"L*": 76, "a*": 1, "b*": -3, "C*": 3}, "sunlight_absorbed_by_an_opaque_piece_percent": 52, "daylight_through_a_10_nm_film_percent": 21, "width_of_hyperbolic_range_eV": 0.0, "absorption_of_a_small_sphere_in_water_um2_per_um3": {"400 to 700 nm": 12, "700 to 1350 nm": 3.2}, "mean_interband_ε2_from_800_to_2500_nm": 12}, "ground_state": {"method": "r²SCAN", "program": "our DFT code", "energy_above_hull_meV_per_atom": 0, "magnetic_order_without_4f_moments": "none"}, "notes_on_the_results": {"notes": ["In this method it is a semimetal, whose few free carriers depend on how the Fermi level is smeared. Their plasma energy comes out about 0.9 eV (0.6 across c and 1.3 along c), which is too rough to count as a value, and the plasmon gets none either.", "Up to 8 eV, the mean ε₂ of the transitions between bands has local peaks of 22 at 2.5 eV and 7.2 at 5.7 eV. It is already over 1 at 0.3 eV, the lowest energy that is looked at, so no onset is given.", "At 633 nm, depending on the polarisation, it reflects 53% across c and 46% along c, a contrast of 7 points.", "The absorption of a small sphere of it in water has no strong, clear peak between 0.5 and 5 eV, but rises to 88 μm² per μm³ by 5 eV. The sphere's plasmon needs ε₁ near −3.5 and a small ε₂.", "From 3.76 eV to 4.89 eV, ε₁ is negative for one polarisation and positive for another, and that is the widest of several such stretches. But to count as hyperbolic it has to be larger in size than ε₂ in both, and no such range is 0.05 eV wide. Within that stretch it comes nearest at 4.54 eV, where ε is −2.5 + 8.2i across c and 2.9 + 9.4i along c.", "The remaining notes are on the crystal's structure and ground state.", "Learned potentials relaxed some other structures of this formula and put them higher, and DFT didn't calculate them, so one may still be lower.", "The ground state's bands, in r²SCAN, touch or overlap only slightly, and that functional can close a real gap."]}, "run_times": {"this_property": ["Our DFT code, r²SCAN single point with independent-particle optics (9 atoms, 360 k-points, 68 empty bands): 16 min on 4 vCPUs (AMD EPYC)."]}}